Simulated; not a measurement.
{"formula": "AlTi3N4", "space_group": "Pm-3m", "property": "electron–phonon coupling and superconductivity", "method": {"name": "Harmonic phonons and their coupling to the electrons by linear response in r²SCAN, without spin–orbit coupling, and then the isotropic Eliashberg equations, with an assumed μ* of 0.13, the conventional value (arXiv:cond-mat/9604124), which we take at the phonons' root mean square energy", "program": "dft", "known_error": "In our tests on 39 superconductors it gave 0.3 to 5.5 times the measured transition temperature, and typically 1.3 times, on 20 its λ was typically 1.5 times the value inferred from experiment, and a few metals that hardly superconduct, or don't, got transitions of up to 12 K."}, "notes": ["The mesh of phonons stands for a supercell 13 Å wide. The electrons' smearing of 0.4 eV, with which the phonons were calculated, can hide a weak charge-density wave.", "Our own script gets the gap at 0 K, which is Δ and not 2Δ, from the isotropic transition by Mitrović's fit, the coherence length from that gap, and the penetration depth from λ and the plasma energy, as means over directions for a crystal without defects."], "caution": "Some of these results are doubtful; see the notes after them.", "structure": {"cell": {"a": 4.201}, "sites": [["Al", "1a", 0, 0, 0], ["Ti", "3c", 0, 0.5, 0.5], ["N", "1b", 0.5, 0.5, 0.5], ["N", "3d", 0.5, 0, 0]], "relaxed_in": "r²SCAN", "starting_structure": "an ordered model of a disordered alloy, made by putting other elements into a structure from the Materials Project or the Crystallography Open Database and relaxing it with the learned potential PET-OMat"}, "values": {"electron_phonon_coupling_lambda": 0.73, "lambda_by_the_element_that_moves": {"Al": 0.1, "Ti": 0.45, "N": 0.18}, "three_lowest_branches_share_of_lambda_percent": 43, "most_strongly_coupled_share_of_the_zone_that_gives_half_of_lambda_percent": 36, "superconducting_temperature_K": 9.7, "superconducting_temperature_at_other_mu_star_K": {"0.10": 13, "0.16": 7.0}, "superconducting_temperature_anisotropic_K": 13, "superconducting_temperature_by_mcmillans_formula_K": 11, "superconducting_temperature_by_allen_and_dynes_formula_K": 11, "superconducting_gap_meV": 1.5, "gap_spread_percent": 96, "london_penetration_depth_nm": 39, "coherence_length_nm": 52, "sommerfeld_coefficient_with_phonon_enhancement_mJ_per_K2_per_mol_of_formula_units": 12, "states_of_both_spins_at_fermi_level_per_eV_per_atom": 0.37, "plasma_energy_eV": 6.7, "root_mean_square_fermi_speed_1e6_m_per_s": 0.66, "coupling_weighted_logarithmic_mean_phonon_energy_meV": 31, "coupling_weighted_root_mean_square_phonon_energy_meV": 39, "lambda_times_mean_square_phonon_energy_meV2": 1100, "phonon_energy_below_which_half_of_lambda_lies_meV": 27, "highest_phonon_energy_meV": 81}, "ground_state": {"method": "r²SCAN", "program": "dft", "energy_above_hull_meV_per_atom": 169, "magnetic_order": "none"}, "notes_on_the_results": {"notes": ["The anisotropic transition temperature is from equations that let the gap vary over the Fermi surface, and follow the density of states away from the Fermi level. At a quarter of that temperature, the middle 90% of the states at the Fermi level have gaps of 0.77 to 2.45 meV, a spread of 96% of their mean. Those gaps fall into two groups, with about 40% of the states near 0.92 and the rest near 2.27 meV.", "With an eighth of the points on the mesh for the Fermi surface, λ comes out 14% lower, and the transition 3.5 K lower. That is usually mostly the coarser mesh's own error, and no error bar. The full mesh's density of states is within 3% of the converged one. The phonons' own mesh wasn't refined. The phonons were calculated directly at none of the wavevectors that would double the primitive cell, so an instability there could be missed."]}, "run_times": {"this_property": ["r²SCAN single point, 2 runs (8 atoms): 5 s (128 k-points) and 6 s (1,372 k-points) on 4 vCPUs (AMD EPYC).", "r²SCAN relaxation (8 atoms, 500 k-points, 4 steps): 5 s on 4 vCPUs (AMD EPYC).", "r²SCAN DFPT electron–phonon coupling with its ground state, Boltzmann resistivity and Eliashberg equations (8 atoms, 9×9×9 k-mesh, 3×3×3 q-mesh, 20×20×20 fine k- and q-mesh): 22 min on 16 vCPUs (AMD EPYC).", "Together these used 5.9 vCPU-hours."]}}